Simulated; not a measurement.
{"formula": "LaMg2Sn", "space_group": "P4/mmm", "property": "electric field gradients and quadrupole couplings", "method": {"name": "r²SCAN", "program": "dft", "known_error": "In our tests on 74 crystals, 83 quadrupole couplings of various elements lay typically 10% from the measured ones, and within 25% four times in five, though small ones can be far off."}, "notes": ["The gradients are for atoms at rest. Vzz is the tensor's principal value of largest size. A coupling is the size of eQVzz/h, for the isotope's tabulated quadrupole moment Q (Stone, IAEA, INDC(NDS)-0833, 2021).", "Spin–orbit coupling is left out, which can move the gradients at and beside Sn. In our tests it moved some heavy elements' by next to nothing, and Bi's in Bi₂Se₃ by over half."], "caution": "Some of these results are doubtful; see the notes after them.", "structure": {"cell": {"a": 4.673, "c": 4.92}, "sites": [["La", "1a", 0, 0, 0], ["Mg", "2e", 0, 0.5, 0.5], ["Sn", "1c", 0.5, 0.5, 0]], "relaxed_in": "r²SCAN", "starting_structure": "a calculated one from the Alexandria database"}, "values": {"sites": {"La": {"Vzz_1e21_V_per_m2": 4.71, "asymmetry": 0.0, "Vzz_axis": "along c", "isotope": "139La", "quadrupole_coupling_size_MHz": 23.4, "highest_NQR_line_MHz": 5.02}, "Mg": {"Vzz_1e21_V_per_m2": -0.86, "asymmetry": 0.61, "isotope": "25Mg", "quadrupole_coupling_size_MHz": 4.12, "highest_NQR_line_MHz": 1.16}, "Sn": {"Vzz_1e21_V_per_m2": 19.3, "asymmetry": 0.0}}}, "ground_state": {"method": "r²SCAN", "program": "dft", "energy_above_hull_meV_per_atom": 91, "magnetic_order": "none"}, "notes_on_the_results": {"notes": ["At Mg and Sn, a coarser mesh of k-points may change the gradient by up to a quarter, or by 0.04 × 10²¹ V/m² where it is small."]}, "run_times": {"this_property": ["r²SCAN single point with electric field gradients (4 atoms, 9,248 k-points): 16 s on 16 vCPUs (AMD EPYC).", "r²SCAN single point with electric field gradients (4 atoms, 3,564 k-points): 22 s on 4 vCPUs (AMD EPYC).", "Together these used 5.7 vCPU-minutes."]}}